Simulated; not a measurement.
{"formula": "HfMnFeAl", "space_group": "F-43m", "property": "Bader charges", "method": {"name": "r²SCAN, with Bader's analysis of the density", "program": "our DFT code", "known_error": "In our tests on over 100 crystals, our DFT code's and VASP's mean charges of an element differed by 0.01 e in the median, and by about 0.3 e at most, in perchlorates, where our DFT code's match a calculation with all the electrons."}, "notes": ["Sites are numbered by element in the order of the structure's list, and are given only where an element's atoms differ by 0.05 e or more.", "A range is over the atoms of one site, which the magnetic order or its distortion makes unlike.", "A Bader charge is not an oxidation state: in a salt it's usually smaller, and in an alloy it also counts how the atoms share the space.", "Our own script averages the atoms' charges, and gives any maximum of the density on a bond between two like atoms of a non-metal or metalloid to those atoms.", "Electrons between the atoms, as in an electride, count as an atom's unless the density has a maximum there.", "The values leave out spin–orbit coupling.", "The remaining notes are on the crystal's structure and ground state.", "r²SCAN puts the magnetic metals Cr, Fe and Co too low in energy beside many of their compounds, so one that has been made can seem unstable, most of all where that element is among its competing phases.", "r²SCAN can give a metal moments that are too large, or that the real one lacks, and can choose the wrong order."], "caution": "The crystal's structure or ground state is in some doubt; see the notes after the results.", "values": {"mean_charges_e": {"Hf": 1.11, "Mn": -0.59, "Fe": -1.13, "Al": 0.61}, "charges_of_unlike_sites_e": {"Mn": {"from": -0.61, "to": -0.55}, "Fe": {"from": -1.27, "to": -1.08}}, "mean_basin_volumes_Å3": {"Hf": 14.4, "Mn": 16.1, "Fe": 17.3, "Al": 11.8}}, "structure": {"cell": {"a": 6.2}, "sites": [["Hf", "4a", 0, 0, 0], ["Mn", "4c", 0.25, 0.25, 0.25], ["Fe", "4d", 0.75, 0.75, 0.75], ["Al", "4b", 0.5, 0.5, 0.5]], "relaxed_in": "r²SCAN", "starting_structure": "a calculated one from the Open Quantum Materials Database"}, "ground_state": {"method": "r²SCAN", "program": "our DFT code", "energy_above_hull_meV_per_atom": 100, "magnetic_order": "ferrimagnetic"}, "notes_on_the_results": {"notes": ["The remaining notes are on the crystal's structure and ground state.", "In its magnetic order, a distortion shifts atoms by up to 0.01 Å, which is averaged out in the structure that is given."]}, "run_times": {"this_property": ["Our DFT code, r²SCAN single point with Bader charges (16 atoms, 500 k-points, spin-polarised): 68 s on 16 vCPUs (Intel Xeon)."]}}